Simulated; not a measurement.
{"formula": "KCmGeS4", "space_group": "P2_1", "property": "refractive index and optical absorption", "method": {"name": "r²SCAN+rVV10 by independent particles, moved to HSE06's gap, without excitons, local fields, phonons or spin–orbit coupling", "program": "dft", "known_error": "We have no test on magnets, and in our tests on 54 other crystals with direct gaps over 1.2 eV, it missed the refractive index measured below the gap by 3% on average."}, "notes": ["In a magnet one shift for all transitions is crude, and those within an ion's own shell, which colour many such crystals, are missing. If p, d or f levels of Cm form a band edge, spin–orbit coupling mixes them, which can brighten a weak or forbidden transition, though not one that parity forbids, and can shrink the spread between polarisations. r²SCAN+rVV10 misplaces the f levels of Cm, so the transitions from or to them are unreliable.", "Spin–orbit coupling, which is left out, narrows the band gap by an estimated 0.07 eV, and may move the onsets by as much.", "The onsets share the error of HSE06's gap. We have no test on such magnets, and in our tests on four magnetic dioxides of actinides HSE06 missed the measured gap by 0.3 eV on average.", "The remaining notes are on the crystal's structure and ground state.", "Nearly all the compounds of Cm from which the hull is built are copies of like elements' compounds, so a missing competing phase is likelier than usual.", "The gap in r²SCAN+rVV10 is typically 20 to 30% too narrow, by our tests.", "r²SCAN+rVV10 can choose the wrong magnetic order, or give one to a crystal that really has none."], "values": {"refractive_index_at_long_wavelengths": 2.24, "electronic_permittivity": 5.02, "refractive_index_at_589_nm": 2.34, "refractive_index_at_589_nm_by_polarisation": {"nearly perpendicular to the ab plane": 2.27, "along b": 2.34, "at 4° from a": 2.4}, "birefringence_at_long_wavelengths": 0.106, "birefringence_at_589_nm": 0.131, "abbe_number": 17, "onset_of_direct_absorption_at_1_per_μm_eV": 3.68, "onset_above_band_gap_eV": 0.24, "onset_of_direct_absorption_at_10_per_μm_eV": 3.94, "direct_absorption_at_589_nm_per_μm": 0, "efficiency_of_an_ideal_solar_cell_0.5_μm_thick_by_direct_absorption_percent": 0.8}, "structure": {"cell": {"a": 6.538, "b": 6.676, "c": 8.539, "beta": 107.76}, "sites": [["K", "2a", 0.2354, 0, 0.4361], ["Cm", "2a", 0.27, 0.0144, 0.9469], ["Ge", "2a", 0.28, 0.4812, 0.1816], ["S", "2a", 0.0754, 0.4244, 0.9261], ["S", "2a", 0.0803, 0.4788, 0.3445], ["S", "2a", 0.4736, 0.742, 0.7726], ["S", "2a", 0.4838, 0.7518, 0.2115]], "relaxed_in": "r²SCAN+rVV10", "starting_structure": "a guess, made by putting other elements into another crystal's structure, with its cell estimated from like compounds, by learned potentials and a fit to DFT's volumes"}, "ground_state": {"method": "r²SCAN+rVV10", "program": "dft", "energy_above_hull_meV_per_atom": 0, "magnetic_order": "antiferromagnetic"}, "notes_on_the_results": {"notes": ["Every transition is moved up by 0.71 eV, which makes the least direct gap 3.54 eV, as in HSE06. The band gap in HSE06 is 3.43 eV, and without phonons nothing is absorbed between the two.", "The transition across r²SCAN+rVV10's least direct gap, at Γ, is weak: its Kane energy 2|p|²/m is 0.09 eV, as a mean over polarisations. The first transition at that point whose mean Kane energy is 1 eV or more lies 1.21 eV higher.", "Some polarisation reaches 1 per μm at 3.60 eV, and at 3.86 eV all of them do, a spread of 0.26 eV. The first polarisation lies along b and the last nearly perpendicular to the ab plane, 90° apart.", "Up to 11 eV, the mean ε₂, smoothed by 0.1 eV, has a peak of 8.8 at 7.7 eV."]}, "run_times": {"this_property": ["HSE06 single point with band energies (14 atoms, 24 k-points, bands at 4 k-points, spin-polarised): 8.0 min on 16 vCPUs (Intel Xeon).", "r²SCAN+rVV10 single point with independent-particle optics, 2 runs (14 atoms, 120 k-points, spin-polarised): 3.2 min (1 k-point for the optics, 53 empty bands) and 26 min (89 empty bands, k·p interpolation between the k-points) on 16 vCPUs (Intel Xeon).", "Together these used 10 vCPU-hours."]}}